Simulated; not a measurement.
{"formula": "CoSbO2I", "space_group": "P2_1/m", "property": "magnetic ground state among collinear orders", "method": {"name": "r²SCAN+U+rVV10 (U = 2.3 eV on Co)", "program": "dft", "known_error": "On oxides and halides with a U in our tests, it told rightly whether a magnet has a net moment or is an antiferromagnet in 158 of 184, missed measured ordered moments by 0.3 μB on average, and gave an order to 10 of 11 that really have none. Its competing phases and elements may have used any of our builds. Put on one zero, their energies agreed within 0.13 meV per atom in nine of ten, but about one magnetic run in fifty ended in another state."}, "notes": ["The moments are spins alone, and a site's is that within a sphere whose radius is about 0.4 of its atom's shortest bond.", "A label such as O1 counts that element's sites, in the structure's order.", "The values with spin–orbit coupling rest on a further run, with no atom moved and the spins started along c. All the others leave it out.", "In our tests on oxides, the gap in r²SCAN with a U missed measured ones by 0.5 eV on average, and was about as often too wide as too narrow.", "With spin–orbit coupling a gap in r²SCAN+U+rVV10 is usually too narrow, so it needn't be nearer the real one than the gap without."], "caution": "Some of these results are doubtful; see the notes after them.", "values": {"magnetic_order": "antiferromagnetic", "kind_of_order_is_decided_in_this_method": true, "net_moment_μB_per_formula_unit": 0.0, "site_moments_μB": {"Co": [2.53, -2.53], "O1": [0.04, -0.04]}, "with_spin_orbit": {"sizes_of_spin_moments_μB": {"Co": 2.53}}, "without_it_on_the_same_k_points": {"sizes_of_spin_moments_μB": {"Co": 2.53}}, "list_of_orders": [{"order": "the ground state's order (spins opposed in half of the Co–Co pairs at 2.95 Å, all at 3.99 Å, half at 5.89 Å, half at 6.48 Å, none at 7.02 Å and all at 7.24 Å)", "energy_meV_per_magnetic_atom": -18.4}, {"order": "spins opposed in half of the Co–Co pairs at 2.95 Å, all at 3.99 Å, half at 5.89 Å, half at 6.48 Å, none at 7.02 Å and none at 7.24 Å", "energy_meV_per_magnetic_atom": -18.3}, {"order": "spins opposed in half of the Co–Co pairs at 2.95 Å, all at 3.99 Å, half at 5.89 Å, half at 6.48 Å, all at 7.02 Å and all at 7.24 Å", "energy_meV_per_magnetic_atom": -18.2}, {"order": "spins opposed in half of the Co–Co pairs at 2.95 Å, all at 3.99 Å, half at 5.89 Å, half at 6.48 Å, all at 7.02 Å and none at 7.24 Å", "energy_meV_per_magnetic_atom": -18.1}, {"order": "parallel spins", "energy_meV_per_magnetic_atom": 0}]}, "structure": {"cell": {"a": 7.016, "b": 3.984, "c": 7.241, "beta": 91.08}, "sites": [["Co", "2e", 0.0834, 0.25, 0.1274], ["Sb", "2e", 0.1687, 0.25, 0.6163], ["O", "2e", 0.0162, 0.25, 0.8549], ["O", "2e", 0.9599, 0.25, 0.4003], ["I", "2e", 0.4412, 0.25, 0.2326]], "relaxed_in": "r²SCAN+U+rVV10 (U = 2.3 eV on Co)", "starting_structure": "a guess, made by putting other elements into a known structure and scaling its cell"}, "ground_state": {"method": "r²SCAN+U+rVV10", "program": "dft", "energy_above_hull_meV_per_atom": 74}, "notes_on_the_results": {"notes": ["By their coarse meshes of k-points, the list's energies can be several meV off.", "Spins are opposed in half of the Co–Co pairs at 2.94 Å and in all at 3.98 Å. The pairs that O bridges at over 140° are Co–O–Co at 3.98 Å (141°), all opposed.", "This is the lowest state found from 13 collinear starts. The list's distances and energies, per Co, are from rougher runs with fewer k-points, on the structure relaxed from parallel spins. With the two compared states relaxed and with the full k-points, this state lies 18.8 meV per Co below parallel spins. The list leaves out further states, from −1.7 up.", "The electrons with a U may settle in several states, and this is the lowest that a search found in this cell. A run that starts from free atoms' orbitals, with high parallel spins, ends instead in another insulating state. That lies 41 meV per atom above the lowest state that a search of the orbitals finds, with both on a starting guess that a learned potential had relaxed and DFT hadn't."]}}